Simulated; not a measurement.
{"property": "formation energy and charge levels of a defect in a 2D semiconductor or insulator", "host": "monolayer WSe₂ (2H)", "formula": "WSe2", "defect": "a vacancy on a site of W", "symbol": "v_W", "series": ["Atoms on a site of W, in monolayer WSe₂, with what is put in changing", "Monolayers with a vacancy on the site of a cation, with the host changing", "v_W in monolayer WSe₂, with the biaxial strain changing"], "method": "Plane-wave PAW DFT in our DFT code, on a free-standing monolayer that repeats only in its plane, with no symmetry and no vibrations. r²SCAN+rVV10 made 93 rough relaxations in a cell of 48 sites at one k-point, from different sites, remade bonds, random moves and net spins, and from the lowest neutral shapes among 120 relaxations in the learned potential PET-MAD and in another. r²SCAN+rVV10 relaxed the lowest few at each charge in the main cell of 108 sites at Γ, and HSE06, which has no dispersion here, relaxed the lowest few of those, and each charge's shape at the next. r²SCAN+rVV10 also tried HSE06's lowest. rev-vdW-DF2 relaxed only r²SCAN+rVV10's lowest, or failing that HSE06's. Each of these three functionals has its own lattice, which is held. Forces were brought under 0.025 eV/Å. The charges from −2 to +2 were tried. The screened hybrid is a single point on HSE06's structure. It is r²SCAN with a share of exact exchange that follows the sheet's calculated screening, from 6% at short range to 100% at long range. Spin–orbit coupling is only in the values that name it, which are single points with any moment along the normal. Each listed charge's lowest state in the main cell was tested by our DFT code's search for lower electronic states. A charged cell is corrected to a lone defect by our own form of the dielectric-slab correction (after Komsa and others, Phys. Rev. X 4, 031044), with r²SCAN+rVV10's static polarisabilities and the far atoms' potentials. The large cell has 243 sites.", "lab_check_and_known_error": "This kind missed its lab check for levels, sites and ionisation energies, and passed it for the type of doping. The levels were measured by tunnelling in Mo and W dichalcogenides on substrates, while these sheets are free, and are themselves uncertain by 0.1 to 0.35 eV. With spin–orbit shifts added, HSE06's one-electron levels missed 21 measured depths by 0.30 eV on average (14% of the gap, against a mark of 10%), mostly by being shallower, and ordered 87% of clearly different pairs rightly. Its charge transition levels missed 12 by 0.29 eV (15%), the screened hybrid's by 0.27 (14%), and both ordered only 55% rightly. HSE06 had the measured type of doping in 24 of 26 cases, and the site, shape or spin in 10 of 14, some of them measured on thicker crystals, and two hosts' ionisation energies missed by 3% on average. Before doubtful measurements were set aside those were 25 of 29, 10 of 15 and, for three hosts, 6%. No formation energy was checked against a measurement. In r²SCAN+rVV10, and mostly in Mo and W dichalcogenides, a cell about twice as large moved formation energies and levels by 0.02 eV on average (under 1% of the mean energy or gap), though a shallow carrier's can move by 0.2. In that functional VASP repeated 49 formation energies to 0.02 eV on average (0.7% of their mean size), and 99 levels to under 0.01 eV (0.3% of the gap). In 59 cases from across this kind, a search with three times the starts found an HSE06 state that was over 0.1 eV lower (4% of a typical gap) at 10 of 195 charges, by up to 0.85 eV, though at none in a Mo or W dichalcogenide.", "definitions": "A defect counts as named while its guests stay near their sites and no other atom leaves its own by most of a bond. Other defects of the same atoms, such as swaps, weren't searched in full. Charge transition levels are thermodynamic, between the lowest shapes and spins found at each charge, and include the weakly screened energy of charging a sheet in vacuum. Of the band gaps, only the screened hybrid's and G₀W₀'s have that energy too, so a level just beyond another method's edge (a negative depth) can be inside a free sheet's gap. The screened hybrid's depths can be a few tenths of an eV too large, as its gap is mostly wider than G₀W₀'s and lacks spin–orbit coupling. A substrate or a dielectric would narrow the gap, and make donors and acceptors shallower. A carrier spreads over the cell if its mean weight on the outer half of the atoms is over 60% of that on all. A charge that is only such a carrier isn't counted, and a method that doesn't hold a charge has no value for its levels. A defect that is positive at mid-gap acts as a donor, and one that is negative as an acceptor, while a neutral one may still be a deep trap. There two charges are given where a level lies within 0.1 eV, and a neutral defect's spread carrier counts as given up. The screening length is 2π times the in-plane polarisability. One-electron levels are Kohn–Sham eigenvalues above that method's valence band, aligned by the far atoms with no charge correction. They're among the ten bands on either side of the last filled one, less those that spread over the cell. Without spin or spin–orbit coupling each holds two electrons. HSE06's solid reservoirs have r²SCAN+rVV10's cells, which are scaled to its own minimum unless they hold layers, chains or molecules. In a limit that is rich in one of the host's elements, the monolayer sets the other's, and no further compound is considered. A method in which the monolayer is unstable against its elements has no such limits. Heights count from the bent sheet, and nearest atoms are in Å from the defect's middle, with z along the normal. Moments are Hirshfeld's. A small v is a vacancy.", "notes": ["v_W(+1) is counted, in r²SCAN+rVV10 and the runs that start from it, with a net spin of 1 μB.", "v_W(+1) has another spin within 0.05 eV in HSE06, so its spin is undecided.", "v_W(0) has another spin within 0.05 eV in HSE06, so its spin is undecided.", "v_W(-1) is counted, in r²SCAN+rVV10 and the runs that start from it, with a net spin of 1 μB.", "v_W(-1) has another spin within 0.05 eV in HSE06, so its spin is undecided.", "v_W(-2) is counted, in r²SCAN+rVV10 and the runs that start from it, with a net spin of 2 μB (but nearer 0 with spin–orbit coupling, where it's free).", "v_W(-2) has another spin within 0.05 eV in HSE06, so its spin is undecided.", "v_W(-2) has opposed moments in HSE06, which favours them, so it may be a broken-symmetry stand-in for the true spin state. Its largest moment is 0.3 μB there, and 0.3 in r²SCAN+rVV10.", "In HSE06 the level to the charge +2 lies well inside the valence band, and isn't listed.", "In HSE06 the charge +1 is stable over less than 0.15 eV, which is within the method's error.", "In HSE06 the charge -2 is stable over less than 0.15 eV, which is within the method's error."], "host_values": {"lattice_constants_Å": {"HSE06": [3.287], "r²SCAN+rVV10": [3.299], "rev-vdW-DF2": [3.304]}, "bonds_in_HSE06_Å": {"W–Se": [2.52]}, "band_gap_eV": {"HSE06": 2.08, "screened hybrid": 2.58, "r²SCAN+rVV10": 1.7, "rev-vdW-DF2": 1.6, "r²SCAN+rVV10 with spin–orbit coupling": 1.41, "G₀W₀ from r²SCAN, on HSE06's structure": 2.35}, "valence_band_from_the_vacuum_eV": {"HSE06": -5.47, "screened hybrid": -5.77, "r²SCAN+rVV10": -5.34, "rev-vdW-DF2": -5.31, "r²SCAN+rVV10 with spin–orbit coupling": -5.09}, "static_screening_length_in_r²SCAN+rVV10_Å": 44.1, "formation_energy_eV_per_formula_unit": {"HSE06": -1.94, "r²SCAN+rVV10": -1.62, "rev-vdW-DF2": -1.48}}, "formation_energy_when_neutral_eV": {"from bcc W": {"HSE06": 6.1, "r²SCAN+rVV10": 5.49, "rev-vdW-DF2": 5.16, "r²SCAN+rVV10 in the large cell": 5.55}, "W-rich": {"HSE06": 6.1, "r²SCAN+rVV10": 5.49, "rev-vdW-DF2": 5.16}, "Se-rich": {"HSE06": 4.15, "r²SCAN+rVV10": 3.87, "rev-vdW-DF2": 3.68}}, "charge_with_the_Fermi_level_at_mid_gap": {"HSE06": "0 or -1", "screened hybrid": "0 or -1", "r²SCAN+rVV10": "0", "rev-vdW-DF2": "0"}, "charges_stable_within_the_gap": {"HSE06": [1, 0, -1, -2], "screened hybrid": [1, 0, -1, -2]}, "charge_transition_levels": [{"transition": "(+1/0)", "caution": "Some of these results are doubtful; see the notes after them.", "from_the_vacuum_eV": {"HSE06": -5.35, "screened hybrid": -5.39, "r²SCAN+rVV10": -5.37, "rev-vdW-DF2": -5.4, "r²SCAN+rVV10 with spin–orbit coupling": -5.34, "r²SCAN+rVV10 in the large cell": -5.39}, "above_the_valence_band_eV": {"HSE06": 0.13, "screened hybrid": 0.37, "r²SCAN+rVV10": -0.03, "rev-vdW-DF2": -0.09, "r²SCAN+rVV10 with spin–orbit coupling": -0.26, "r²SCAN+rVV10 in the large cell": -0.04}, "below_the_conduction_band_eV": {"HSE06": 1.95, "screened hybrid": 2.2, "r²SCAN+rVV10": 1.73, "rev-vdW-DF2": 1.69, "r²SCAN+rVV10 with spin–orbit coupling": 1.67, "r²SCAN+rVV10 in the large cell": 1.74}, "notes_on_the_results": {"caution": ["At the charge +1, r²SCAN+rVV10 has another shape or spin than HSE06, and rev-vdW-DF2 starts from that."]}}, {"transition": "(0/-1)", "caution": "Some of these results are doubtful; see the notes after them.", "from_the_vacuum_eV": {"HSE06": -4.37, "screened hybrid": -4.39, "r²SCAN+rVV10": -4.39, "rev-vdW-DF2": -4.39, "r²SCAN+rVV10 with spin–orbit coupling": -4.38, "r²SCAN+rVV10 in the large cell": -4.43}, "above_the_valence_band_eV": {"HSE06": 1.1, "screened hybrid": 1.38, "r²SCAN+rVV10": 0.95, "rev-vdW-DF2": 0.92, "r²SCAN+rVV10 with spin–orbit coupling": 0.7, "r²SCAN+rVV10 in the large cell": 0.92}, "below_the_conduction_band_eV": {"HSE06": 0.97, "screened hybrid": 1.2, "r²SCAN+rVV10": 0.75, "rev-vdW-DF2": 0.67, "r²SCAN+rVV10 with spin–orbit coupling": 0.71, "r²SCAN+rVV10 in the large cell": 0.78}, "notes_on_the_results": {"caution": ["At the charge -1, r²SCAN+rVV10 has another shape or spin than HSE06, and rev-vdW-DF2 starts from that."]}}, {"transition": "(-1/-2)", "from_the_vacuum_eV": {"HSE06": -3.46, "screened hybrid": -3.49, "r²SCAN+rVV10": -3.49, "rev-vdW-DF2": -3.48, "r²SCAN+rVV10 with spin–orbit coupling": -3.46, "r²SCAN+rVV10 in the large cell": -3.54}, "above_the_valence_band_eV": {"HSE06": 2.01, "screened hybrid": 2.28, "r²SCAN+rVV10": 1.85, "rev-vdW-DF2": 1.83, "r²SCAN+rVV10 with spin–orbit coupling": 1.63, "r²SCAN+rVV10 in the large cell": 1.81}, "below_the_conduction_band_eV": {"HSE06": 0.06, "screened hybrid": 0.3, "r²SCAN+rVV10": -0.15, "rev-vdW-DF2": -0.23, "r²SCAN+rVV10 with spin–orbit coupling": -0.21, "r²SCAN+rVV10 in the large cell": -0.1}, "notes_on_the_results": {"caution": ["At the charge -1, r²SCAN+rVV10 has another shape or spin than HSE06, and rev-vdW-DF2 starts from that. At the charge -2, r²SCAN+rVV10 has another shape or spin than HSE06, and rev-vdW-DF2 starts from that."]}}], "agreement_of_the_methods": "HSE06, r²SCAN+rVV10 and rev-vdW-DF2 agree on the sign of the formation energy from the elements, and span 0.94 eV, or 15% of the largest. HSE06, screened hybrid, r²SCAN+rVV10 and rev-vdW-DF2 agree on its charge at mid-gap, though a level lies close to there. From the vacuum, the 4 functionals' (+1/0) levels span 0.05 eV, or 2% of HSE06's gap. From the vacuum, the 4 functionals' (0/-1) levels span 0.02 eV, or 1% of HSE06's gap. From the vacuum, the 4 functionals' (-1/-2) levels span 0.03 eV, or 1% of HSE06's gap.", "states": [{"charge": 1, "method": "HSE06", "net_spin_μB": 3, "structure": "A site of W is empty, and around it Se–Se is 3.15 (×2), 3.17, 3.22, 3.24 and 3.32 (×4) Å, against 3.29 and 3.32 Å in the perfect sheet.", "largest_moments_μB": ["Se 0.37", "Se 0.37", "Se 0.35", "Se 0.35", "Se 0.35", "Se 0.32", "W 0.32"], "one_electron_levels_in_the_gap_eV": {"HSE06": ["0.14: up, filled, 66% on W, 34% on Se", "0.80: up, empty, 63% on W, 37% on Se", "0.89: up, empty, 63% on W, 37% on Se", "0.75: down, empty, 91% on Se, 9% on W", "0.87 (×2): down, empty, 59% on W, 41% on Se", "0.93: down, empty, 92% on Se, 8% on W", "1.23: down, empty, 61% on W, 39% on Se"], "r²SCAN+rVV10 with spin–orbit coupling": ["0.14: empty", "0.18: empty", "0.22: empty", "0.37: empty", "0.42: empty", "0.53 (×2): empty"]}, "charge_correction_eV": 0.71, "nearest_atoms": ["Se -1.61 -0.95 1.56", "Se 1.61 -0.95 1.57", "Se -1.62 -0.95 -1.58", "Se 1.62 -0.96 -1.58", "Se 0.00 1.95 -1.57", "Se 0.00 1.96 1.60", "W -3.33 -0.07 0.00", "W 3.33 -0.07 0.00", "W 1.66 -2.91 0.00", "W -1.66 -2.91 0.00", "W -1.64 2.96 0.00", "W 1.63 2.96 0.00"], "next_states_found": [{"higher_by_eV": {"HSE06": 0.02}, "net_spin_μB": 1, "structure": "A site of W is empty, and around it Se–Se is 3.16 (×2), 3.19, 3.31, 3.33 (×2), 3.35 and 3.42 (×2) Å, against 3.29 and 3.32 Å in the perfect sheet."}, {"higher_by_eV": {"HSE06": 0.08}, "net_spin_μB": 1, "structure": "A site of W is empty, and around it Se–Se is 3.14 (×2), 3.16, 3.26 (×2) and 3.34 (×4) Å, against 3.29 and 3.32 Å in the perfect sheet. Its moments are opposed (a broken-symmetry state), so this isn't a true gap between multiplets."}]}, {"charge": 0, "method": "HSE06", "net_spin_μB": 0, "structure": "A site of W is empty, and around it Se–Se is 3.22, 3.26 (×2), 3.29, 3.31 (×2), 3.44 (×2) and 3.55 Å, against 3.29 and 3.32 Å in the perfect sheet.", "one_electron_levels_in_the_gap_eV": {"HSE06": ["0.21 (×2): filled, 85% on Se, 15% on W", "1.00 (×2): empty, 57% on W, 43% on Se", "1.33: empty, 57% on W, 43% on Se"], "r²SCAN+rVV10 with spin–orbit coupling": ["0.02 (×2): filled", "0.06 (×2): filled", "0.38 (×2): empty", "0.54 (×2): empty", "0.71 (×2): empty"]}, "nearest_atoms": ["Se 0.00 1.76 -1.38", "Se 1.61 -0.90 1.48", "Se -1.61 -0.90 1.49", "Se -1.77 -1.02 -1.77", "Se 1.78 -1.02 -1.78", "Se 0.00 2.10 1.90", "W 1.61 2.90 0.12", "W -1.61 2.90 0.12", "W -1.73 -2.84 -0.14", "W 1.73 -2.84 -0.14", "W 3.34 -0.06 0.00", "W -3.34 -0.06 0.01"], "next_states_found": [{"higher_by_eV": {"HSE06": 0.03}, "net_spin_μB": 2, "structure": "A site of W is empty, and around it Se–Se is 3.05, 3.18 (×2), 3.24, 3.31, 3.35 (×2) and 3.44 (×2) Å, against 3.29 and 3.32 Å in the perfect sheet."}, {"higher_by_eV": {"HSE06": 0.06}, "net_spin_μB": 4, "structure": "A site of W is empty, and around it Se–Se is 3.15 (×3), 3.22 (×4) and 3.33 (×2) Å, against 3.29 and 3.32 Å in the perfect sheet."}]}, {"charge": -1, "method": "HSE06", "net_spin_μB": 3, "structure": "A site of W is empty, and around it Se–Se is 3.11, 3.23 (×2), 3.24 (×2), 3.27 (×2) and 3.46 (×2) Å, against 3.29 and 3.32 Å in the perfect sheet.", "largest_moments_μB": ["Se 0.45", "Se 0.45", "W 0.34", "W 0.34", "W 0.32", "W 0.32", "Se 0.10"], "one_electron_levels_in_the_gap_eV": {"HSE06": ["0.14: up, filled, 91% on Se, 9% on W", "0.25: up, filled, 90% on Se, 10% on W", "0.43 (×2): up, filled, 60% on W, 40% on Se", "1.32: up, empty, 59% on W, 41% on Se", "0.51: down, filled, 90% on Se, 10% on W", "1.27 (×2): down, empty, 64% on Se, 36% on W", "1.41: down, empty, 55% on W, 45% on Se", "1.65: down, empty, 60% on W, 40% on Se"], "r²SCAN+rVV10 with spin–orbit coupling": ["0.15: filled", "0.20: filled", "0.24 (×2): filled", "0.33: filled", "0.62: empty", "0.67: empty", "0.77 (×2): empty", "0.97: empty"]}, "charge_correction_eV": 0.78, "nearest_atoms": ["Se 1.55 -0.90 1.55", "Se 1.55 -0.90 -1.56", "Se -1.67 -1.02 1.63", "Se 0.05 1.96 -1.62", "Se -1.69 -1.03 -1.65", "Se 0.05 1.97 1.65", "W -3.30 -0.12 0.00", "W -1.54 2.92 0.00", "W 3.32 0.01 0.00", "W 1.65 -2.88 0.00", "W 1.68 2.94 0.01", "W -1.70 -2.92 -0.01"], "next_states_found": [{"higher_by_eV": {"HSE06": 0.0}, "net_spin_μB": 1, "structure": "A site of W is empty, and around it Se–Se is 3.27 (×3), 3.29 (×2), 3.35, 3.37 and 3.52 (×2) Å, against 3.29 and 3.32 Å in the perfect sheet."}, {"higher_by_eV": {"HSE06": 0.0}, "net_spin_μB": 5, "structure": "A site of W is empty, and around it Se–Se is 3.15 (×3) and 3.23 (×6) Å, against 3.29 and 3.32 Å in the perfect sheet."}]}, {"charge": -2, "method": "HSE06", "net_spin_μB": 0, "structure": "A site of W is empty, and around it Se–Se is 3.27 (×5), 3.43 (×2) and 3.48 (×2) Å, against 3.29 and 3.32 Å in the perfect sheet.", "largest_moments_μB": ["W 0.35", "W -0.35", "W -0.15", "W 0.15", "W 0.13", "W -0.13", "Se -0.10"], "one_electron_levels_in_the_gap_eV": {"HSE06": ["0.53: up, filled, 89% on Se, 11% on W", "0.62: up, filled, 87% on Se, 13% on W", "0.75: up, filled, 57% on W, 43% on Se", "1.50: up, empty, 58% on W, 42% on Se", "1.65: up, empty, 58% on W, 42% on Se", "0.53: down, filled, 89% on Se, 11% on W", "0.62: down, filled, 87% on Se, 13% on W", "0.75: down, filled, 57% on W, 43% on Se", "1.50: down, empty, 58% on W, 42% on Se", "1.65: down, empty, 58% on W, 42% on Se"], "r²SCAN+rVV10 with spin–orbit coupling": ["0.36 (×2): filled", "0.40 (×2): filled", "0.56 (×2): filled", "0.89 (×2): empty", "1.05 (×2): empty"]}, "charge_correction_eV": 3.1, "nearest_atoms": ["Se -1.60 -0.92 1.44", "Se -0.01 1.85 -1.44", "Se 1.66 -0.96 -1.63", "Se 1.67 -0.96 1.63", "Se 0.00 2.09 1.83", "Se -1.81 -1.05 -1.83", "W 1.69 -2.85 -0.04", "W 3.31 -0.04 0.04", "W 1.65 2.91 0.11", "W -1.69 -2.88 -0.11", "W -1.56 2.96 0.06", "W -3.34 -0.12 -0.06"], "next_states_found": [{"higher_by_eV": {"HSE06": 0.0}, "net_spin_μB": 2, "structure": "A site of W is empty, and around it Se–Se is 3.26 (×4), 3.29, 3.42 (×2) and 3.49 (×2) Å, against 3.29 and 3.32 Å in the perfect sheet."}, {"higher_by_eV": {"HSE06": 0.07}, "net_spin_μB": 4, "structure": "A site of W is empty, and around it Se–Se is 3.16 (×3), 3.19, 3.31, 3.33 (×3) and 3.35 Å, against 3.29 and 3.32 Å in the perfect sheet."}]}], "lowest_neutral_shapes_of_the_search": [{"method": "r²SCAN+rVV10, roughly, in the small cell", "above_the_lowest_eV": 0.0, "net_spin_μB": 2, "structure": "A site of W is empty, and around it Se–Se is 3.07, 3.20 (×2), 3.30 (×2), 3.33 (×2) and 3.41 (×2) Å, against 3.30 and 3.33 Å in the perfect sheet."}, {"method": "r²SCAN+rVV10, roughly, in the small cell", "above_the_lowest_eV": 0.39, "net_spin_μB": 0, "structure": "One Se lies 0.13 Å along the normal and 0.96 Å sideways from a site of W, with 1 Se at 2.38 Å and 2 W at 2.55 and 2.57 Å. From it, that site's other neighbours are 4 Se at 3.06 (×2), 3.10 and 3.12 Å. A site of Se is empty, and around it W–W is 3.16 Å, against 3.30 Å in the perfect sheet. Those two sites are 2.53 Å apart."}], "run_times": ["r²SCAN+rVV10 single point in our DFT code (48 atoms): 18 s on 4 vCPUs (AMD EPYC).", "r²SCAN+rVV10 rough relaxations of the search, up to eight in turn, in our DFT code, 24 runs (47 atoms): 36 to 1,053 s each on 4 vCPUs (AMD EPYC, Intel Xeon).", "relaxations with a learned potential, and not DFT (47 atoms): 7 s on one shared H100.", "relaxations with the learned potential PET-MAD, and not DFT (47 atoms): 91 s on 16 vCPUs (AMD EPYC).", "r²SCAN+rVV10 single point in our DFT code, 7 runs (107 to 108 atoms): 35 to 129 s each on 16 vCPUs (AMD EPYC, Intel Xeon).", "r²SCAN+rVV10 relaxation in our DFT code, 16 runs (107 atoms): 43 to 179 s each on 16 vCPUs (AMD EPYC).", "HSE06 single point in our DFT code (108 atoms): 14 s on one H200.", "HSE06 relaxation in our DFT code, 16 runs (107 atoms): 13 to 50 s each on one H200.", "HSE06 relaxation in our DFT code (107 atoms): 162 s on 16 vCPUs (AMD EPYC).", "HSE06 relaxation in our DFT code, 3 runs (107 atoms): 18 to 25 s each on one H100.", "HSE06 search for a lower electronic state in our DFT code (107 atoms): 37 s on one H100.", "r²SCAN+rVV10 search for a lower electronic state in our DFT code, 7 runs (107 atoms): 138 to 1,368 s each on 16 vCPUs (AMD EPYC, Intel Xeon, Intel Xeon 6975P-C).", "screened hybrid single point in our DFT code (108 atoms): 24 s on one H100.", "screened hybrid single point with a search for a lower electronic state in our DFT code, 5 runs (107 atoms): 42 to 127 s each on one H200.", "rev-vdW-DF2 single point in our DFT code (108 atoms): 27 s on 16 vCPUs (AMD EPYC).", "rev-vdW-DF2 relaxation with a search for a lower electronic state in our DFT code, 5 runs (107 atoms): 47 to 183 s each on 16 vCPUs (AMD EPYC, Intel Xeon).", "r²SCAN+rVV10 spin–orbit single point in our DFT code (108 atoms): 14 s on one H100.", "r²SCAN+rVV10 spin–orbit single point with a search for a lower electronic state in our DFT code, 4 runs (107 atoms): 21 to 38 s each on one H200.", "r²SCAN+rVV10 single point in our DFT code (243 atoms): 13 s on one H200.", "r²SCAN+rVV10 relaxation in our DFT code (242 atoms): 25 s on one H100.", "HSE06 search for a lower electronic state in our DFT code, 4 runs (107 atoms): 38 to 62 s each on one H200.", "r²SCAN+rVV10 relaxation in our DFT code, 4 runs (242 atoms): 19 to 29 s each on one H200.", "HSE06 search for a lower electronic state in our DFT code, 2 runs (107 atoms): 1,359 to 1,433 s each on 32 vCPUs (Intel Xeon).", "r²SCAN+rVV10 spin–orbit single point with a search for a lower electronic state in our DFT code (107 atoms): 98 s on one H100."]}